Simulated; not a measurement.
{"formula": "NiCo2Ti3(PO4)6", "space_group": "R3", "property": "magnetic ground state among collinear orders", "method": {"name": "r²SCAN+U (U = 2.4 eV on Ni, 2.3 eV on Co and 1.4 eV on Ti)", "program": "dft", "known_error": "On oxides and halides with a U in our tests, it told rightly whether a magnet has a net moment or is an antiferromagnet in 158 of 184, missed measured ordered moments by 0.3 μB on average, and gave an order to 10 of 11 that really have none. Its competing phases and elements may have used any of our builds. Put on one zero, their energies agreed within 0.13 meV per atom in nine of ten, but about one magnetic run in fifty ended in another state."}, "notes": ["The moments are spins alone, and a site's is that within a sphere whose radius is about 0.4 of its atom's shortest bond.", "A label such as Co1 counts that element's sites, in the structure's order.", "In our tests on oxides, the gap in r²SCAN with a U missed measured ones by 0.5 eV on average, and was about as often too wide as too narrow."], "caution": "Some of these results are doubtful; see the notes after them.", "structure": {"cell": {"a": 8.552, "c": 20.526}, "sites": [["Ni", "3a", 0, 0, 0.0014], ["Co", "3a", 0, 0, 0.14], ["Co", "3a", 0, 0, 0.6407], ["Ti", "3a", 0, 0, 0.2847], ["Ti", "3a", 0, 0, 0.497], ["Ti", "3a", 0, 0, 0.7877], ["P", "9b", 0.0005, 0.2944, 0.8945], ["P", "9b", 0.0373, 0.665, 0.0585], ["O", "9b", -0.0018, 0.2022, 0.9558], ["O", "9b", 0.0069, 0.1767, 0.5629], ["O", "9b", 0.0244, 0.8256, 0.4508], ["O", "9b", 0.0241, 0.8327, 0.0699], ["O", "9b", 0.1467, 0.4755, 0.4996], ["O", "9b", 0.1438, 0.6694, 0.9974], ["O", "9b", 0.1712, 0.4834, 0.8844], ["O", "9b", 0.1709, 0.6857, 0.3841]], "relaxed_in": "r²SCAN+U (U = 2.4 eV on Ni, 2.3 eV on Co and 1.4 eV on Ti)", "starting_structure": "a calculated one from the Materials Project"}, "values": {"magnetic_order": "ferrimagnetic", "kind_of_order_is_decided_in_this_method": false, "net_moment_μB_per_formula_unit": 4.0, "magnetisation_T": 0.11, "site_moments_μB": {"Ni": -1.73, "Co1": 2.67, "Co2": 2.69}, "list_of_orders": [{"order": "spins opposed in none of the Co1–Ni pairs at 2.84 Å, all of the Co2–Ni pairs at 4.97 Å and none of the Co1–Co2 pairs at 6.02 Å", "energy_meV_per_magnetic_atom": -1.2}, {"order": "spins opposed in none of the Co1–Ni pairs at 2.84 Å, none of the Co2–Ni pairs at 4.97 Å and all of the Co1–Co2 pairs at 6.02 Å", "energy_meV_per_magnetic_atom": -1.1}, {"order": "spins opposed in none of the Co1–Ni pairs at 2.84 Å, 2/3 of the Co2–Ni pairs at 4.97 Å and 2/3 of the Co1–Co2 pairs at 6.02 Å", "energy_meV_per_magnetic_atom": -0.8}, {"order": "the ground state's order (spins opposed in all of the Co1–Ni pairs at 2.84 Å, all of the Co2–Ni pairs at 4.97 Å and none of the Co1–Co2 pairs at 6.02 Å)", "energy_meV_per_magnetic_atom": -0.8}, {"order": "parallel spins", "energy_meV_per_magnetic_atom": 0}]}, "ground_state": {"method": "r²SCAN+U", "program": "dft", "energy_above_hull_meV_per_atom": 18}, "notes_on_the_results": {"notes": ["By their coarse meshes of k-points, the list's energies can be several meV off.", "The magnetic order is undecided, since the lowest states are too close to rank with confidence. One of them has opposed spins and no net moment, and the values are for another. Spins are opposed in all of the Co1–Ni pairs at 2.84 Å.", "No state is clearly lower than this one, of those found from 17 collinear starts. The list's distances and energies, per Ni or Co atom, are from rougher runs with fewer k-points, on the structure relaxed from parallel spins. With the full k-points, and relaxed only where that promised a gain, this state lies 0.8 meV per Ni or Co atom below parallel spins. Relaxing this order promised next to no gain, so its structure is the one to which the parallel start relaxed. The list leaves out further states, from −0.8 up.", "The electrons with a U may settle in several states, and this is the lowest that a search found in this cell. The orbitals with a U have less symmetry than the starting structure, and the atoms were free to follow. A run that starts from free atoms' orbitals, with high parallel spins, ends instead in a metal. That lies 56 meV per atom above the lowest state that a search of the orbitals finds, with both on a starting guess that a learned potential had relaxed and DFT hadn't."]}}